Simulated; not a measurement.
{"formula": "InSbSe", "space_group": "Cm", "property": "self-trapping of a carrier as a small polaron", "of": {"carrier": "hole"}, "method": {"name": "r²SCAN+rVV10 supercell at one k-point, searched from several distortions in PBEsol, with the carrier's self-interaction avoided by taking its energy from an orbital of the distorted, neutral cell and its forces from a run with a twentieth of it", "program": "VASP 6.6.1, with our DFT code for the permittivities", "known_error": "In 34 cases in oxides and halides, of which only three were free holes, it agreed with measurement on whether a carrier traps itself."}, "notes": ["Only a few of the crystal's bonds and sites were distorted, so a trap elsewhere isn't ruled out.", "The values leave out spin–orbit coupling.", "The remaining notes are on the crystal's structure and ground state.", "The gap in r²SCAN+rVV10 is typically 20 to 30% too narrow, by our tests."], "values": {"trapping_energy_eV": 0.0}, "structure": {"cell": {"a": 15.952, "b": 4.063, "c": 6.801, "beta": 114.14}, "sites": [["In", "2a", 0, 0, 0], ["In", "2a", 0.4903, 0, 0.4518], ["Sb", "2a", 0.1882, 0, 0.2714], ["Sb", "2a", 0.6816, 0, 0.5589], ["Se", "2a", 0.4206, 0, 0.7426], ["Se", "2a", 0.8943, 0, 0.2162]], "relaxed_in": "r²SCAN+rVV10", "starting_structure": "a calculated one from the Alexandria database"}, "ground_state": {"method": "r²SCAN+rVV10", "program": "our DFT code", "energy_above_hull_meV_per_atom": 29, "magnetic_order": "none"}, "notes_on_the_results": {"notes": ["The supercell has 48 atoms, and its images lie 10.6 Å apart. In that cell, at one mean-value k-point, away from Γ, VASP relaxed six starting distortions with PBEsol, in which none bound the hole, and then the likeliest of them with r²SCAN+rVV10. In r²SCAN+rVV10, at that k-point, the undistorted cell's highest filled orbital is 38% on Se, 36% on Sb and 26% on In, counting only what lies within spheres about the atoms.", "No self-trapped hole was found. From the likeliest starting structure it spread too far to count as localised in both functionals, even when the forces that it exerts on the atoms were artificially increased. So the trapping energy is given as 0. A large polaron, wider than the cell, isn't ruled out.", "A starting distortion around a single atom was calculated for Sb and Se, and for no other element. A lower state may have been missed, since the starting structures covered none of the two sites of In and one of the two sites of Se."]}, "run_times": {"this_property": ["Our DFT code, r²SCAN single point, 2 runs (6 atoms): 10 s (48 k-points) and 21 s (192 k-points) on 4 vCPUs (AMD EPYC).", "Our DFT code, r²SCAN single point with band energies, 3 runs (6 atoms, 48 k-points): from 8 s (bands at 17 k-points) to 13 s (bands at 91 k-points) on 4 vCPUs (AMD EPYC), summing to 30 s.", "Our DFT code, r²SCAN DFPT Γ-point phonons, permittivity and Born charges with their ground state (6 atoms, 80 k-points, 280-point k-mesh for the density and further k-points of its own for the field's response): 49 s on 16 vCPUs (AMD EPYC).", "pydefect, finite-size charge corrections, 2 runs: 2 s each on 4 vCPUs (AMD EPYC)."]}}